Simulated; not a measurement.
{"formula": "AlNbO4", "space_group": "C2/m", "property": "point defect", "of": {"defect": "Nb vacancy"}, "method": {"name": "r²SCAN supercell at one k-point, searched from several starting structures in PBEsol, corrected for its size, and set against HSE06's band edges", "program": "VASP 6.6.1, with our DFT code for the band edges and the permittivity, and pydefect 0.10.1 for the correction"}, "notes": ["Charges from +3 to −5 were calculated, in a supercell of 96 atoms whose images lie 10.0 Å apart. There, at one mean-value k-point, away from Γ, VASP relaxed 81 defect structures with PBEsol, and then, with r²SCAN, the best at each charge that the defect held. A relaxation stops, often at its first step in the second functional, once it is predicted to gain under 4 meV more in the first or 8 meV in the second, and that gain is counted. One that runs out of steps may have up to 50 meV left. The size correction (after Kumagai and Oba) uses a static permittivity of 8.0 to 14.4 by axis.", "Each charge's spin was chosen at a k-point that splits degenerate levels, and in PBEsol unless another came close there, so a higher one may be the true one. Only the nearest neighbours are listed, so longer bonds may be left out.", "The remaining notes are on the crystal's structure and ground state.", "A crystal with this formula and space group has been made, but this one began from another, predicted structure, and needn't have the same arrangement of atoms.", "In a wide-gap oxide of Ti, V, Nb, Ta, Mo or W, the gap in r²SCAN is typically 0 to 15% below the measured edge of absorption, by our tests."], "caution": "Some of these results are doubtful; see the notes after them.", "structure": {"cell": {"a": 11.828, "b": 3.769, "c": 6.611, "beta": 105.91}, "sites": [["Al", "4i", 0.0994, 0, 0.1814], ["Nb", "4i", 0.1905, 0, 0.7521], ["O", "4i", 0.0624, 0, 0.8778], ["O", "4i", 0.1291, 0, 0.4748], ["O", "4i", 0.2659, 0, 0.1721], ["O", "4i", 0.3651, 0, 0.8056]], "relaxed_in": "r²SCAN", "starting_structure": "a calculated one from the Materials Project"}, "values": {"stable_charges": null, "transition_levels": null}, "ground_state": {"method": "r²SCAN", "program": "our DFT code", "energy_above_hull_meV_per_atom": 51, "magnetic_order": "none"}, "notes_on_the_results": {"notes": ["The band edges are HSE06's, by our DFT code, 4.7 eV apart. Aligned by the mean electrostatic potential, HSE06's valence-band top lies 0.77 eV below r²SCAN's, and its conduction-band bottom 0.38 eV above r²SCAN's, whose gap is 3.52 eV with the supercell's settings. Unless it is said below, a deep level stays put while those edges move, so its depth changes by that edge's shift.", "The defect's levels aren't settled, since at a charge of −1, −2, −3 and −4 a run didn't finish or didn't settle.", "The study goes on without counting those runs of the defect, so none of the numbers below is settled. That leaves no calculated state at a charge of −2, though one there may be stable. It may lie far lower, so any formation energy below may be far too high, and any charge beyond those that were calculated is a guess. As the Fermi level rises through the gap, the defect's charge goes from +1 to 0, then −3, then −4, then −5. (+1/0) lies 0.94 eV above the valence-band top and 3.74 eV below the conduction-band bottom. (0/−3) isn't settled: at a charge of −2, a state that holds its hole may be missing. Whatever that state's energy, the charges −1 and −3 cross 2.73 eV above the valence-band top and 1.95 eV below the conduction-band bottom. The charge of 0 may not be stable at all, since the state at a charge of −2 may lie lower. (−3/−4) lies 3.96 eV above the valence-band top and 0.72 eV below the conduction-band bottom. (−4/−5) lies 4.07 eV above the valence-band top and 0.60 eV below the conduction-band bottom: its hole traps itself on a single O (one with 2 Al neighbours). That comes from the closed shell's own orbital, counted from the band edge, which avoids the self-interaction that spreads such a carrier. This level moves with that edge, so HSE06's shift is no part of its depth.", "At a charge of −5, one O atom nearby moves 1.5 Å, and then has 1 Al at 1.87 Å, 2 Nb at 2.15 Å and 1 O at 2.26 Å. At a charge of −3, one O atom nearby moves 2.4 Å, and then has 1 O at 1.49 Å. At a charge of 0, with one unpaired electron and 93% of the atoms' spin on two O, one O atom nearby moves 3.0 Å, into the empty site, and then has 2 O at 1.28 to 1.46 Å. At a charge of +1, one O atom nearby moves 2.6 Å, into the empty site, and then has 2 O at 1.25 to 1.41 Å. At a charge of −4 the defect has the trapped hole. 82% of its orbital is on one O. The O's 2 bonds to Al, of 1.73 Å, lengthen by 0.12 Å.", "Formation energy, not settled: 5.24 eV with the Fermi level in mid-gap (4.30 eV at the valence-band top and −1.43 eV at the conduction-band bottom), under the conditions of growth that favour the defect most, with a chemical potential, counted from the element at 0 K, of −7.36 eV for Nb, in equilibrium with O₂ gas at 1000 K and 1 bar and solid Nb₂O₅ from the Materials Project. Under the conditions that favour it least, it costs 5.24 eV more. Where the energy is below zero, the defect would form until it had moved the Fermi level. These energies put the crystal 24 meV per atom above its competing phases of other formulas, which is within the functional's error, so it is taken as level with them, which narrows the chemical potentials' range or fixes them.", "At a charge of −1 the defect can capture a hole from the valence-band top, which frees 3.21 eV. Its luminescence isn't settled, since its levels aren't, so these numbers are only for information. The atoms then rearrange, by 10.2 amu^½ Å in mass-weighted distance, and give 1.67 eV to phonons, so the emission peaks at 1.54 eV. Of that relaxation, 0.29 eV is the correction for the cell's size, mostly for the ions' polarisation beyond it. The motion and its forces are only those within the cell. An atom moves by 1.5 Å or more, so that distance is too long if a like site lies nearer. By the forces that set off that motion, the phonons' mean energy is 53 meV, and so the Huang–Rhys factor is 32. That makes the band 0.70 eV wide at half its height in the cold, and 0.80 eV at 300 K. The two states' parabolas cross 0.35 eV up, which is the classical barrier to capture without light. Any error in HSE06's gap passes into these energies. This capture is at the level (0/−1), 3.21 eV above the valence-band top and 1.46 eV below the conduction-band bottom. That isn't among the levels above, since the state at a charge of −1 misses being stable by 0.33 eV where it comes nearest. In that state, with two unpaired electrons and 92% of the atoms' spin on two O, one O atom nearby moves 1.0 Å towards the site, and then has 1 O at 1.23 Å, while one other O atom moves 0.9 Å towards the site.", "At a charge of +3, −1, −2 and −3 at least one starting structure didn't settle, or rearranged the whole cell, and is left out. At a charge of −3 or above, the vacancy's holes can bond the anions around it in many ways. So further starting structures brought those anions together, or moved one towards the empty site. The most promising new structures, if any, were also relaxed in r²SCAN, and count where it finds them clearly lower. A still lower one isn't ruled out. At a charge of −5 the correction for the cell's size is 4.9 eV. It takes the charge as a point, and hasn't been tested here at so high a charge, so what rests on that state is less sure than usual.", "These further numbers aren't settled. By r²SCAN's own states, at +3, +2, +1, 0, −1, −3 and −5, without the trapped one, (0/−3) lies 1.78 eV below the conduction-band bottom. With a calculated band mass of 4.1 free-electron masses, a hydrogen-like model would bind the hole at a charge of −2 by roughly 4.3 eV, though it doesn't hold for so tight an orbit.", "The remaining notes are on the crystal's structure and ground state.", "The crystal lies 51 meV per atom above another structure of this formula, one from the Materials Project in space group C2/m too but with its atoms arranged differently."], "on_the_method": {"known_error": "This sort of defect wasn't checked systematically, but donors' levels deeper than 0.1 eV were 0.4 eV from measured ones on average, and anion vacancies' 0.6 eV; formation energies were 0.5 eV off for Schottky and Frenkel pairs, nearly all in halides, and a like calculation of neutral oxygen vacancies was 0.8 eV off."}}, "run_times": {"this_property": ["Our DFT code, r²SCAN single point (12 atoms, 72 k-points): 9 s on 4 vCPUs (AMD EPYC).", "Our DFT code, HSE06 single point with band energies (12 atoms, 36 k-points, bands at 4 k-points): 29 s on 16 vCPUs (AMD EPYC).", "Our DFT code, r²SCAN single point with band energies (12 atoms, 128 k-points, bands at 4 k-points): 12 s on 4 vCPUs (AMD EPYC).", "Our DFT code, r²SCAN DFPT Γ-point phonons, permittivity and Born charges with their ground state (12 atoms, 72 k-points, further k-points of its own for the field's response): 18 s on 16 vCPUs (AMD EPYC).", "pydefect, finite-size charge corrections, 93 runs: 2 to 7 s each on 4 vCPUs, summing to 4.5 min.", "Its runs, timed or not, include those on the perfect crystal, and any on an element, but not those behind its hull of competing phases."]}}